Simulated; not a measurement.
{"material": "AlAs₀.₇₅Sb₀.₂₅/CdS₀.₅₆₂₅Se₀.₄₃₇₅ on GaP₀.₃₁₂₅Sb₀.₆₈₇₅(110)", "family": "junctions between semiconductors of different families", "design": {"substrate": "GaP0.3125Sb0.6875", "face": "110", "first": "AlAs0.75Sb0.25", "second": "CdS0.5625Se0.4375"}, "junction": "AlAs₀.₇₅Sb₀.₂₅/CdS₀.₅₆₂₅Se₀.₄₃₇₅ on GaP₀.₃₁₂₅Sb₀.₆₈₇₅(110)", "substrate": "GaP0.3125Sb0.6875", "face": "110", "method": "VASP. Each layer is strained to the substrate's lattice and relaxed in r²SCAN+rVV10. Its band edges are HSE06's, plus the shift that spin–orbit coupling gives the valence edge in r²SCAN. A superlattice of the two, relaxed in r²SCAN, lines them up. An alloy's conduction edge is the centre of its lowest unfolded valley. Its valence edge comes from the centre of its cell's three top levels, split again by the standard three-band formula, with its parents' calculated splitting under this strain and the cell's own strength of spin–orbit coupling.", "check_against_measurements": {"summary": "Against 14 measured junctions between families, the barrier for holes missed by 0.38 eV on average and by up to 0.75. Ten have germanium or its tin alloy as one side, six of them from one laboratory, and all ten steps came out too large in size. Only two join a III–V to a II–VI, and both came out about 0.2 eV too small. The other two, with silicon and copper chloride, came out 0.6 eV too small, and silicon-rich layers were left out of these rules after that was seen. Ten were measured on (001), where the offset depends on the interface's make-up, and all were calculated on (110). Barriers for electrons missed by 0.34 on average, their changes were no better than predicting none, and the gaps weren't scored.", "properties": {"barrier for holes": {"bar": "missed, with values 0.38 eV off on average against a bar of 0.34, though its error in a change is 0.17 where predicting no change has 0.49", "least_change_taken_as_resolved": "0.65 eV"}}, "failed": {"barrier for electrons": "an error in a change of 0.34 eV, against a bar of 0.17 and 0.33 for predicting no change"}}, "limits": "The atoms are at rest and the interfaces abrupt. Each layer is taken as coherent and uniform, whether or not it could be grown so. This method's gaps are mostly too small, by up to about 0.3 eV in cubic III–V compounds, 0.5 in cubic II–VI ones and 0.9 in ZnO, so it can close a narrow gap that is really open. Real interfaces between families mix and dope each other, which is left out. Against the centre of the top levels in cells of 256 atoms, in r²SCAN without spin–orbit coupling, an alloy's valence edge was mostly within 0.04 eV, but up to 0.12 too low in alloys of very unlike anions, whose highest, partly localised level lay up to 0.18 above it. The small cell also mixes the valleys, so the conduction edge can lie 0.3 eV above the cell's lowest level, and is then uncertain by about 0.1.", "definition": "A barrier is the step in energy that a carrier meets in passing from the first layer into the second, as the mean of the superlattice's two interfaces. For electrons it is the second layer's conduction edge less the first's, and for holes the first layer's valence edge less the second's.", "barriers_eV": {"HSE06": {"electrons": -0.928, "holes": 1.03}, "HSE06 with spin–orbit coupling": {"electrons": -0.928, "holes": 1.053}}, "alignment_as_calculated": "of type II, with electrons in the second layer and holes in the first, whose edges lie 0.66 eV apart", "first_layer": {"material": "AlAs0.75Sb0.25", "cell": "one special quasirandom structure of 32 atoms", "unstrained_a_by_Vegards_law_A": 5.79, "mean_strain_in_plane_percent": 1.87, "strain_along_growth_axis_percent": -0.96, "mean_tensile_stress_in_plane_GPa": 2.8, "mean_bond_lengths_A": {"Al–As": 2.497, "Al–Sb": 2.64}, "band_gap_eV": {"HSE06": 1.672, "HSE06 with spin–orbit coupling": 1.588}, "HSE06_valleys_above_conduction_edge_eV": {"X": [0.04, 0.01, 0.0], "Δ": [0.13, 0.11, 0.11], "Γ": [0.28], "L": [0.37, 0.36, 0.6, 0.61]}, "splitting_of_top_two_valence_bands_from_its_parents_under_this_strain_eV": 0.165, "small_cells_own_highest_level_above_the_valence_edge_eV": -0.011, "structure_before_relaxing": {"cell_A": [[8.341, 0.0, 0.0], [0.0, 11.796, 0.0], [0.0, 0.0, 8.098]], "symbols": ["Al", "As", "Al", "As", "Al", "As", "Al", "As", "Al", "As", "Al", "As", "Al", "Sb", "Al", "As", "Al", "As", "Al", "As", "Al", "Sb", "Al", "Sb", "Al", "As", "Al", "As", "Al", "Sb", "Al", "As"], "positions_A": [[0.0, 0.0, 1.012], [0.0, 1.474, 3.037], [2.085, 2.949, 3.037], [2.085, 4.424, 1.012], [0.0, 0.0, 5.061], [0.0, 1.474, 7.086], [2.085, 2.949, 7.086], [2.085, 4.424, 5.061], [0.0, 5.898, 1.012], [0.0, 7.372, 3.037], [2.085, 8.847, 3.037], [2.085, 10.322, 1.012], [0.0, 5.898, 5.061], [0.0, 7.372, 7.086], [2.085, 8.847, 7.086], [2.085, 10.322, 5.061], [4.171, 0.0, 1.012], [4.171, 1.474, 3.037], [6.256, 2.949, 3.037], [6.256, 4.424, 1.012], [4.171, 0.0, 5.061], [4.171, 1.474, 7.086], [6.256, 2.949, 7.086], [6.256, 4.424, 5.061], [4.171, 5.898, 1.012], [4.171, 7.372, 3.037], [6.256, 8.847, 3.037], [6.256, 10.322, 1.012], [4.171, 5.898, 5.061], [4.171, 7.372, 7.086], [6.256, 8.847, 7.086], [6.256, 10.322, 5.061]]}, "structure_after_relaxing": {"cell_A": [[8.341, 0.0, 0.0], [0.0, 11.796, 0.0], [0.0, 0.0, 8.11]], "symbols": ["Al", "As", "Al", "As", "Al", "As", "Al", "As", "Al", "As", "Al", "As", "Al", "Sb", "Al", "As", "Al", "As", "Al", "As", "Al", "Sb", "Al", "Sb", "Al", "As", "Al", "As", "Al", "Sb", "Al", "As"], "positions_A": [[0.017, -0.005, 1.04], [0.016, 1.459, 3.027], [2.078, 2.89, 3.033], [2.068, 4.403, 1.062], [0.001, 0.015, 5.044], [0.024, 1.451, 7.113], [1.992, 3.011, 7.1], [2.065, 4.398, 5.016], [0.003, 5.826, 1.13], [0.016, 7.414, 3.016], [2.069, 8.836, 3.023], [2.067, 10.363, 1.071], [0.1, 5.911, 4.948], [0.015, 7.408, 7.113], [2.084, 9.033, 7.109], [2.068, 10.362, 5.01], [4.157, -0.09, 1.123], [4.151, 1.459, 3.024], [6.257, 2.805, 2.96], [6.273, 4.402, 1.078], [4.171, -0.068, 4.954], [4.158, 1.461, 7.108], [6.362, 2.928, 7.205], [6.268, 4.412, 5.033], [4.166, 5.807, 1.112], [4.153, 7.407, 3.018], [6.271, 8.817, 3.039], [6.274, 10.359, 1.068], [4.064, 5.89, 4.965], [4.154, 7.41, 7.113], [6.256, 9.009, 7.092], [6.274, 10.361, 5.01]]}}, "second_layer": {"material": "CdS0.5625Se0.4375", "cell": "one special quasirandom structure of 32 atoms", "unstrained_a_by_Vegards_law_A": 5.973, "mean_strain_in_plane_percent": -1.26, "strain_along_growth_axis_percent": 1.34, "mean_tensile_stress_in_plane_GPa": -1.0, "mean_bond_lengths_A": {"Cd–S": 2.537, "Cd–Se": 2.631}, "band_gap_eV": {"HSE06": 1.774, "HSE06 with spin–orbit coupling": 1.714}, "HSE06_valleys_above_conduction_edge_eV": {"Γ": [0.0], "L": [1.99, 1.99, 1.82, 1.82], "X": [2.36, 2.36, 2.25], "Δ": [2.46, 2.46, 2.36]}, "splitting_of_top_two_valence_bands_from_its_parents_under_this_strain_eV": 0.058, "small_cells_own_highest_level_above_the_valence_edge_eV": 0.021, "structure_before_relaxing": {"cell_A": [[8.341, 0.0, 0.0], [0.0, 11.796, 0.0], [0.0, 0.0, 8.511]], "symbols": ["Cd", "S", "Cd", "S", "Cd", "Se", "Cd", "S", "Cd", "S", "Cd", "S", "Cd", "Se", "Cd", "Se", "Cd", "S", "Cd", "S", "Cd", "S", "Cd", "Se", "Cd", "S", "Cd", "Se", "Cd", "Se", "Cd", "Se"], "positions_A": [[0.0, 0.0, 1.064], [0.0, 1.474, 3.192], [2.085, 2.949, 3.192], [2.085, 4.424, 1.064], [0.0, 0.0, 5.32], [0.0, 1.474, 7.447], [2.085, 2.949, 7.447], [2.085, 4.424, 5.32], [0.0, 5.898, 1.064], [0.0, 7.372, 3.192], [2.085, 8.847, 3.192], [2.085, 10.322, 1.064], [0.0, 5.898, 5.32], [0.0, 7.372, 7.447], [2.085, 8.847, 7.447], [2.085, 10.322, 5.32], [4.171, 0.0, 1.064], [4.171, 1.474, 3.192], [6.256, 2.949, 3.192], [6.256, 4.424, 1.064], [4.171, 0.0, 5.32], [4.171, 1.474, 7.447], [6.256, 2.949, 7.447], [6.256, 4.424, 5.32], [4.171, 5.898, 1.064], [4.171, 7.372, 3.192], [6.256, 8.847, 3.192], [6.256, 10.322, 1.064], [4.171, 5.898, 5.32], [4.171, 7.372, 7.447], [6.256, 8.847, 7.447], [6.256, 10.322, 5.32]]}, "structure_after_relaxing": {"cell_A": [[8.341, 0.0, 0.0], [0.0, 11.796, 0.0], [0.0, 0.0, 8.56]], "symbols": ["Cd", "S", "Cd", "S", "Cd", "Se", "Cd", "S", "Cd", "S", "Cd", "S", "Cd", "Se", "Cd", "Se", "Cd", "S", "Cd", "S", "Cd", "S", "Cd", "Se", "Cd", "S", "Cd", "Se", "Cd", "Se", "Cd", "Se"], "positions_A": [[0.063, 0.018, 1.135], [0.023, 1.503, 3.186], [2.091, 2.97, 3.209], [2.094, 4.385, 1.099], [0.003, 0.09, 5.284], [0.021, 1.493, 7.511], [2.139, 3.057, 7.491], [2.094, 4.381, 5.321], [0.003, 5.824, 1.131], [0.024, 7.322, 3.186], [2.09, 8.81, 3.145], [2.102, 10.325, 1.109], [0.064, 5.896, 5.286], [0.025, 7.307, 7.51], [2.084, 8.938, 7.558], [2.101, 10.314, 5.316], [4.108, 0.079, 1.074], [4.147, 1.49, 3.189], [6.251, 2.896, 3.147], [6.248, 4.393, 1.103], [4.165, 0.15, 5.349], [4.145, 1.495, 7.513], [6.198, 2.984, 7.558], [6.249, 4.384, 5.323], [4.168, 5.84, 1.137], [4.148, 7.326, 3.186], [6.253, 8.735, 3.207], [6.24, 10.327, 1.107], [4.109, 5.912, 5.282], [4.147, 7.31, 7.511], [6.258, 8.866, 7.489], [6.238, 10.324, 5.31]]}}, "superlattice_before_relaxing": {"cell_A": [[8.341, 0.0, 0.0], [0.0, 11.796, 0.0], [0.0, 0.0, 33.34]], "symbols": ["Al", "As", "Al", "As", "Al", "As", "Al", "As", "Al", "As", "Al", "As", "Al", "Sb", "Al", "As", "Al", "As", "Al", "As", "Al", "Sb", "Al", "Sb", "Al", "As", "Al", "As", "Al", "Sb", "Al", "As", "Al", "As", "Al", "As", "Al", "As", "Al", "As", "Al", "As", "Al", "As", "Al", "Sb", "Al", "As", "Al", "As", "Al", "As", "Al", "Sb", "Al", "Sb", "Al", "As", "Al", "As", "Al", "Sb", "Al", "As", "Cd", "S", "Cd", "S", "Cd", "Se", "Cd", "S", "Cd", "S", "Cd", "S", "Cd", "Se", "Cd", "Se", "Cd", "S", "Cd", "S", "Cd", "S", "Cd", "Se", "Cd", "S", "Cd", "Se", "Cd", "Se", "Cd", "Se", "Cd", "S", "Cd", "S", "Cd", "Se", "Cd", "S", "Cd", "S", "Cd", "S", "Cd", "Se", "Cd", "Se", "Cd", "S", "Cd", "S", "Cd", "S", "Cd", "Se", "Cd", "S", "Cd", "Se", "Cd", "Se", "Cd", "Se"], "positions_A": [[0.017, 11.791, 1.04], [0.016, 1.459, 3.027], [2.078, 2.89, 3.033], [2.068, 4.403, 1.062], [0.001, 0.015, 5.044], [0.024, 1.451, 7.113], [1.992, 3.011, 7.1], [2.065, 4.398, 5.016], [0.003, 5.826, 1.13], [0.016, 7.414, 3.016], [2.069, 8.836, 3.023], [2.067, 10.363, 1.071], [0.1, 5.911, 4.948], [0.015, 7.408, 7.113], [2.084, 9.033, 7.109], [2.068, 10.362, 5.01], [4.157, 11.706, 1.123], [4.151, 1.459, 3.024], [6.257, 2.805, 2.96], [6.273, 4.402, 1.078], [4.171, 11.728, 4.954], [4.158, 1.461, 7.108], [6.362, 2.928, 7.205], [6.268, 4.412, 5.033], [4.166, 5.807, 1.112], [4.153, 7.407, 3.018], [6.271, 8.817, 3.039], [6.274, 10.359, 1.068], [4.064, 5.89, 4.965], [4.154, 7.41, 7.113], [6.256, 9.009, 7.092], [6.274, 10.361, 5.01], [0.017, 11.791, 9.149], [0.016, 1.459, 11.137], [2.078, 2.89, 11.142], [2.068, 4.403, 9.172], [0.001, 0.015, 13.154], [0.024, 1.451, 15.223], [1.992, 3.011, 15.21], [2.065, 4.398, 13.126], [0.003, 5.826, 9.24], [0.016, 7.414, 11.126], [2.069, 8.836, 11.132], [2.067, 10.363, 9.181], [0.1, 5.911, 13.058], [0.015, 7.408, 15.223], [2.084, 9.033, 15.218], [2.068, 10.362, 13.12], [4.157, 11.706, 9.233], [4.151, 1.459, 11.133], [6.257, 2.805, 11.069], [6.273, 4.402, 9.188], [4.171, 11.728, 13.064], [4.158, 1.461, 15.218], [6.362, 2.928, 15.315], [6.268, 4.412, 13.143], [4.166, 5.807, 9.222], [4.153, 7.407, 11.127], [6.271, 8.817, 11.149], [6.274, 10.359, 9.177], [4.064, 5.89, 13.075], [4.154, 7.41, 15.222], [6.256, 9.009, 15.202], [6.274, 10.361, 13.119], [0.063, 0.018, 17.354], [0.023, 1.503, 19.406], [2.091, 2.97, 19.429], [2.094, 4.385, 17.319], [0.003, 0.09, 21.503], [0.021, 1.493, 23.731], [2.139, 3.057, 23.71], [2.094, 4.381, 21.541], [0.003, 5.824, 17.35], [0.024, 7.322, 19.405], [2.09, 8.81, 19.364], [2.102, 10.325, 17.328], [0.064, 5.896, 21.506], [0.025, 7.307, 23.73], [2.084, 8.938, 23.778], [2.101, 10.314, 21.536], [4.108, 0.079, 17.293], [4.147, 1.49, 19.409], [6.251, 2.896, 19.367], [6.248, 4.393, 17.322], [4.165, 0.15, 21.569], [4.145, 1.495, 23.732], [6.198, 2.984, 23.777], [6.249, 4.384, 21.542], [4.168, 5.84, 17.356], [4.148, 7.326, 19.406], [6.253, 8.735, 19.427], [6.24, 10.327, 17.327], [4.109, 5.912, 21.501], [4.147, 7.31, 23.73], [6.258, 8.866, 23.708], [6.238, 10.324, 21.53], [0.063, 0.018, 25.915], [0.023, 1.503, 27.966], [2.091, 2.97, 27.989], [2.094, 4.385, 25.879], [0.003, 0.09, 30.064], [0.021, 1.493, 32.291], [2.139, 3.057, 32.271], [2.094, 4.381, 30.101], [0.003, 5.824, 25.91], [0.024, 7.322, 27.966], [2.09, 8.81, 27.925], [2.102, 10.325, 25.889], [0.064, 5.896, 30.066], [0.025, 7.307, 32.29], [2.084, 8.938, 32.338], [2.101, 10.314, 30.096], [4.108, 0.079, 25.853], [4.147, 1.49, 27.969], [6.251, 2.896, 27.927], [6.248, 4.393, 25.883], [4.165, 0.15, 30.129], [4.145, 1.495, 32.292], [6.198, 2.984, 32.338], [6.249, 4.384, 30.103], [4.168, 5.84, 25.917], [4.148, 7.326, 27.966], [6.253, 8.735, 27.987], [6.24, 10.327, 25.887], [4.109, 5.912, 30.061], [4.147, 7.31, 32.29], [6.258, 8.866, 32.269], [6.238, 10.324, 30.09]]}, "superlattice_after_relaxing": {"cell_A": [[8.341, 0.0, 0.0], [0.0, 11.796, 0.0], [0.0, 0.0, 33.34]], "symbols": ["Al", "As", "Al", "As", "Al", "As", "Al", "As", "Al", "As", "Al", "As", "Al", "Sb", "Al", "As", "Al", "As", "Al", "As", "Al", "Sb", "Al", "Sb", "Al", "As", "Al", "As", "Al", "Sb", "Al", "As", "Al", "As", "Al", "As", "Al", "As", "Al", "As", "Al", "As", "Al", "As", "Al", "Sb", "Al", "As", "Al", "As", "Al", "As", "Al", "Sb", "Al", "Sb", "Al", "As", "Al", "As", "Al", "Sb", "Al", "As", "Cd", "S", "Cd", "S", "Cd", "Se", "Cd", "S", "Cd", "S", "Cd", "S", "Cd", "Se", "Cd", "Se", "Cd", "S", "Cd", "S", "Cd", "S", "Cd", "Se", "Cd", "S", "Cd", "Se", "Cd", "Se", "Cd", "Se", "Cd", "S", "Cd", "S", "Cd", "Se", "Cd", "S", "Cd", "S", "Cd", "S", "Cd", "Se", "Cd", "Se", "Cd", "S", "Cd", "S", "Cd", "S", "Cd", "Se", "Cd", "S", "Cd", "Se", "Cd", "Se", "Cd", "Se"], "positions_A": [[0.011, 11.842, 1.111], [0.018, 1.631, 3.007], [2.084, 3.065, 3.06], [2.092, 4.605, 1.149], [0.001, 0.194, 5.034], [0.024, 1.629, 7.097], [1.99, 3.184, 7.105], [2.06, 4.571, 5.032], [0.002, 5.947, 1.09], [0.016, 7.601, 2.941], [2.082, 9.022, 3.053], [2.098, 10.525, 1.12], [0.1, 6.089, 4.888], [0.016, 7.577, 7.068], [2.085, 9.204, 7.116], [2.066, 10.541, 5.032], [4.157, 11.895, 1.017], [4.15, 1.632, 2.944], [6.255, 2.982, 2.964], [6.248, 4.605, 1.124], [4.171, 11.901, 4.9], [4.158, 1.636, 7.062], [6.363, 3.102, 7.212], [6.273, 4.582, 5.039], [4.168, 5.966, 1.121], [4.153, 7.594, 2.994], [6.259, 9.0, 3.082], [6.242, 10.533, 1.154], [4.063, 6.051, 4.932], [4.154, 7.578, 7.08], [6.256, 9.177, 7.096], [6.275, 10.541, 5.035], [0.015, 11.962, 9.118], [0.015, 1.633, 11.091], [2.081, 3.055, 11.132], [2.069, 4.575, 9.169], [0.006, 0.181, 13.089], [0.031, 1.653, 15.082], [2.004, 3.123, 15.153], [2.073, 4.57, 13.112], [0.003, 5.994, 9.2], [0.016, 7.581, 11.085], [2.07, 9.001, 11.128], [2.067, 10.537, 9.182], [0.106, 6.072, 13.012], [0.031, 7.565, 15.162], [2.084, 9.169, 15.208], [2.068, 10.528, 13.125], [4.158, 11.88, 9.194], [4.153, 1.626, 11.101], [6.255, 2.98, 11.084], [6.271, 4.573, 9.195], [4.168, 11.89, 13.031], [4.153, 1.604, 15.18], [6.355, 3.029, 15.296], [6.261, 4.592, 13.17], [4.166, 5.977, 9.189], [4.154, 7.581, 11.086], [6.272, 8.985, 11.126], [6.274, 10.532, 9.166], [4.057, 6.065, 13.026], [4.14, 7.566, 15.169], [6.257, 9.09, 15.101], [6.276, 10.532, 13.094], [0.069, 0.08, 17.145], [0.031, 1.319, 19.379], [2.083, 2.803, 19.364], [2.053, 4.221, 17.189], [0.009, -0.108, 21.477], [0.021, 1.287, 23.726], [2.13, 2.876, 23.698], [2.098, 4.196, 21.508], [-0.001, 5.808, 17.248], [0.022, 7.124, 19.438], [2.086, 8.599, 19.279], [2.049, 10.213, 17.256], [0.065, 5.714, 21.546], [0.022, 7.128, 23.766], [2.082, 8.766, 23.751], [2.107, 10.106, 21.475], [4.102, -0.039, 17.349], [4.142, 1.328, 19.496], [6.259, 2.705, 19.352], [6.294, 4.206, 17.268], [4.161, -0.043, 21.632], [4.142, 1.31, 23.785], [6.204, 2.801, 23.768], [6.247, 4.203, 21.528], [4.177, 5.74, 17.201], [4.15, 7.111, 19.375], [6.255, 8.54, 19.336], [6.29, 10.226, 17.255], [4.109, 5.748, 21.509], [4.149, 7.131, 23.751], [6.259, 8.702, 23.685], [6.234, 10.125, 21.469], [0.058, -0.157, 25.947], [0.025, 1.303, 28.027], [2.09, 2.79, 28.025], [2.092, 4.191, 25.894], [-0.0, -0.109, 30.143], [0.007, 1.342, 32.388], [2.145, 2.988, 32.449], [2.097, 4.174, 30.164], [0.003, 5.647, 25.956], [0.024, 7.124, 28.033], [2.088, 8.626, 27.942], [2.097, 10.132, 25.891], [0.059, 5.688, 30.139], [0.002, 7.186, 32.346], [2.081, 8.871, 32.475], [2.097, 10.111, 30.126], [4.108, -0.11, 25.912], [4.145, 1.292, 28.04], [6.251, 2.703, 27.939], [6.248, 4.201, 25.891], [4.167, -0.065, 30.199], [4.16, 1.311, 32.392], [6.191, 2.945, 32.473], [6.247, 4.175, 30.124], [4.167, 5.664, 25.952], [4.145, 7.125, 28.032], [6.252, 8.552, 28.028], [6.241, 10.129, 25.904], [4.114, 5.712, 30.144], [4.168, 7.193, 32.367], [6.26, 8.877, 32.505], [6.241, 10.114, 30.156]]}, "run_times": ["r²SCAN+rVV10 relaxation of a strained layer in VASP, 2 runs (32 atoms): 1,239 to 2,079 s each on 16 vCPUs (Intel Xeon).", "r²SCAN and HSE06 levels of a strained layer in VASP, 2 runs (32 atoms): 790 to 2,184 s each on 16 vCPUs (AMD EPYC).", "r²SCAN levels of a strained layer, without and with spin–orbit coupling, in VASP, 2 runs (32 atoms): 279 to 829 s each on 16 vCPUs (AMD EPYC).", "r²SCAN relaxation of the superlattice in VASP (128 atoms): 2,415 s on 60 vCPUs (AMD EPYC)."]}